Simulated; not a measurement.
{"formula": "Ca2Bi2O5", "space_group": "P-1", "property": "surface energy and band edges", "of": {"face": "(0 1 0)", "termination": "CaBi, with BiO at 0.16 Å beneath it as cut"}, "method": {"name": "r²SCAN on a slab, with HSE06 for the band edges that are marked so", "program": "dft", "known_error": "In our tests on ten faces, ionisation energies were on average 0.4 eV off in HSE06 and 0.8 in r²SCAN, and up to 1.1 and 1.7 too low (MgO), and seven faces' affinities 0.3 and 0.4 eV off on average, and up to 0.9 and 1.2; the surface energy is untested."}, "notes": ["The band edges are the crystal's own, and leave out the face's states in the gap.", "The slab is bare and stoichiometric. A learned potential (PET-OMat) chose its cut and starting positions, from which r²SCAN relaxed it, with its middle held. A reconstruction may have been missed."], "caution": "Some of these results are doubtful; see the notes after them.", "structure": {"cell": {"a": 10.112, "b": 10.165, "c": 10.524, "alpha": 107.45, "beta": 116.87, "gamma": 93.32}, "sites": [["Ca", "2i", 0.0232, 0.4407, 0.3368], ["Ca", "2i", 0.071, 0.6709, 0.161], ["Ca", "2i", 0.1552, 0.9101, 0.9771], ["Ca", "2i", 0.2992, 0.2841, 0.1855], ["Ca", "2i", 0.3947, 0.653, 0.4848], ["Ca", "2i", 0.3993, 0.8426, 0.8538], ["Bi", "2i", 0.0727, 0.8116, 0.5341], ["Bi", "2i", 0.189, 0.0734, 0.3326], ["Bi", "2i", 0.2507, 0.1655, 0.8215], ["Bi", "2i", 0.2926, 0.5572, 0.0138], ["Bi", "2i", 0.3484, 0.4248, 0.6478], ["Bi", "2i", 0.4793, 0.9305, 0.3051], ["O", "2i", 0.0248, 0.0636, 0.7223], ["O", "2i", 0.0722, 0.5858, 0.9231], ["O", "2i", 0.1029, 0.1203, 0.1382], ["O", "2i", 0.12, 0.4239, 0.5786], ["O", "2i", 0.1362, 0.769, 0.7366], ["O", "2i", 0.152, 0.6708, 0.4081], ["O", "2i", 0.1949, 0.3403, 0.9668], ["O", "2i", 0.2228, 0.8829, 0.22], ["O", "2i", 0.3015, 0.959, 0.6773], ["O", "2i", 0.3254, 0.4049, 0.4339], ["O", "2i", 0.3315, 0.0897, 0.9968], ["O", "2i", 0.3251, 0.606, 0.232], ["O", "2i", 0.3991, 0.8324, 0.0724], ["O", "2i", 0.4286, 0.1331, 0.3409], ["O", "2i", 0.441, 0.638, 0.7257]], "relaxed_in": "r²SCAN", "starting_structure": "a calculated one from the Materials Project", "slab": {"atoms": 162, "thickness_A": 28.3, "surface_cell": {"a": 10.11, "b": 10.52, "gamma": 63.1}}}, "values": {"surface_energy_J_per_m2": 0.81, "ionisation_energy_eV": 4.95, "electron_affinity_eV": 1.86, "ionisation_energy_hse06_eV": 5.42, "electron_affinity_hse06_eV": 1.67, "gap_at_face_eV": 2.46, "filled_surface_states_above_valence_top_eV": 0.64, "tensile_surface_stress_averaged_over_directions_N_per_m": 0.5, "outer_atoms_move_out_from_slab_middle_A": {"Ca": -0.65, "Bi": -0.47}}, "ground_state": {"method": "r²SCAN", "program": "dft", "energy_above_hull_meV_per_atom": 7, "magnetic_order": "none"}, "notes_on_the_results": {"notes": ["Relaxing forms new Bi–O bonds of 2.22 Å in place of severed ones.", "It moves O atoms by up to 1.1 Å, so the values are of a face that has rearranged, and may no longer end as it was cut.", "The cut breaks 8.4 Ca–O (2.33 to 2.59 Å) and 4.2 Bi–O (2.06 to 2.18 Å) bonds per nm², besides 2.1 Ca–O (3.14 Å) contacts, for the two new faces together.", "The values leave out spin–orbit coupling, which takes the crystal's gap from 3.09 to 3.02 eV, and can move both band edges.", "Another cut of this face, which the learned potential puts about as low or lower, wasn't calculated to the end or failed a check.", "The remaining notes are on the crystal's structure and ground state.", "Learned potentials relaxed some other structures of this formula and put them higher, and DFT didn't calculate them, so one may still be lower.", "Without spin–orbit coupling, a wide gap in r²SCAN of an oxide of Bi is typically within about 10% of the measured edge of absorption."]}, "run_times": {"this_property": ["The learned potential PET-OMat, first guess at the structure, which DFT may not use (54 atoms): 16 s on 4 vCPUs (AMD EPYC).", "The learned potential PET-OMat, screening and relaxations of candidate slabs, 4 runs: from 2.5 min (at most 128 atoms, 1 face) to 13 min (at most 128 atoms, 11 faces) on 16 vCPUs (AMD EPYC), summing to 26 min.", "r²SCAN single point, 16 runs: from 13 s (54 atoms, 12 k-points) to 16 min (162 atoms, 36 k-points, cell with vacuum) on 16 vCPUs (AMD EPYC), summing to 39 min.", "r²SCAN relaxation in a fixed cell, 6 runs (4 k-points, cell with vacuum): from 90 s (108 atoms, 6 steps) to 5.2 min (162 atoms, 10 steps) on 16 vCPUs (AMD EPYC), summing to 17 min.", "r²SCAN single point with band energies, 5 runs: from 19 s (54 atoms, 8 k-points, bands at 1 k-point) to 7.1 min (162 atoms, 4 k-points, bands at 14 k-points, cell with vacuum) on 16 vCPUs (AMD EPYC), summing to 16 min.", "HSE06 single point with band energies (54 atoms, 8 k-points, bands at 2 k-points): 52 s on 32 vCPUs (AMD EPYC).", "HSE06 single point, 2 runs (108 atoms, 4 k-points, cell with vacuum): 2.1 to 2.7 h each on 32 vCPUs (Intel Xeon).", "Together these used 182 vCPU-hours.", "These runs were for 6 cuts of its faces together."]}}